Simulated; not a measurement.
{"subject": "Diffusion of one Au adatom on bare rutile TiO₂(110)", "series": ["Adatoms on bare rutile TiO₂(110), in which the adatom changes", "Au adatoms on bare faces of compounds and semiconductors, in which the substrate changes"], "substrate": "The cell has Ti₃₆H₁₂O₇₈ and one adatom, in 10.97 × 10.97 Å at 72°, and is 25.6 Å high. The slab was cut from the bulk crystal, with 3 trilayers, of which the lowest is held. Its back has split water, which stands in for the crystal below. Its lattice constants are r²SCAN+rVV10's. Binding on this face swings with the number of layers. On the bare slab, split water is bound about 0.1 eV (8%) more strongly than the mean for six and seven layers, and NH₃ within 2% of it. The slab's highest filled level lies in its lower half, about 0.3 eV inside the upper half's gap. The clean slab was relaxed in each semilocal method, also from one random shake, which found nothing lower by over 0.02 eV.", "method": {"r²SCAN+rVV10": "Plane-wave PAW in the DFT code, with a cutoff of 570 eV (the middle of a smooth one), 2 × 2 k-points centred on Γ, Gaussian smearing of 0.01 eV extrapolated to zero, and a dipole correction. Spin is collinear, with a free moment. Each site and saddle is converged to 0.03 eV/Å on DFT's own forces, and each saddle's DFT curvature along its path is negative or nearly zero, unless a doubt says otherwise. Forces had an SCF tolerance of 1e-6 eV an atom, which is looser than the default. Each energy had the default, and the program's search for lower electronic states.", "rev-vdW-DF2": "Converged in the same way in the same cell, with a cutoff of 510 eV. Its points began at r²SCAN+rVV10's, and it had no search of its own for other sites or paths.", "PBEsol": "Converged in the same way in the same cell, with a cutoff of 510 eV. Its points began at r²SCAN+rVV10's, and it had no search of its own for other sites or paths.", "HSE06+D3(BJ)": "Single points on r²SCAN+rVV10's structures, at 510 eV, with the search for lower electronic states. D3 has its published weights, under which its coefficients can jump along a path, so the barriers are HSE06's without it. Only each route's highest saddle was repeated.", "search": "The learned potential PET-MAD-S v1.6.0 and then PET-OMat-S v1.0.0, corrected to this case's 123 r²SCAN+rVV10 points, proposed the structures. From 16 unlike places it found 3 sites and traced 8 paths between sites. Exchange with the surface's atoms isn't covered. Every energy here is DFT's, but which sites a saddle joins, and the stability of each point in other directions, rest on that corrected potential. Further rounds let routes stop at minima beneath the surface that lie above the lowest site, but DFT converged no lower route, so the sites and routes are the earlier rounds'.", "left_out": "The energies have no zero-point or thermal part, and no spin–orbit coupling. The cell is neutral, and the surface has no defects but those named."}, "known_errors": ["Against 87 measured barriers on flat faces, mostly of metals, r²SCAN+rVV10's median error is 26% (0.08 eV), more often too high than too low, which misses our mark of 20%. Between cases that share an adatom or a substrate and differ by over 0.1 eV, it has the right order in 169 of 186 pairs, with a mean error of 47% of the mean difference. The measurements have errors too, and those of different laboratories sometimes differ severalfold. Only 9 of them aren't on metals (Ge(001), Si(001), TiO2(110), graphene), and there the median error is 31% (0.09 eV), or 26% in PBEsol.", "Against 26 measured adsorption energies of metal atoms, nearly all on metals, r²SCAN+rVV10's median error is 26% (0.53 eV; always guessing the measured median gives 15%), and it binds too strongly in 21. That misses our mark of 10%.", "A harder search from other starts, begun on another potential, was made for 19 random cases of this sort (4 slower ones, on the less symmetric faces above all, had not ended, and may do worse). It changed 1 of 18 barriers by over 0.03 eV (+0.12 eV), and 3 more had a value in only one of the searches. Rearranged structures are only met by chance, and it met one over 0.1 eV below the usual search's lowest in 4 of those cases. In one its lowest site was 0.1 eV (3%) lower.", "Thicker or wider slabs of this sort weren't tried with an adatom."], "meanings": "An adsorption energy is from the clean slab and the free atom, and is negative where the atom binds. A barrier for hopping is the highest saddle on the lowest route that was found from the adatom's lowest site to a copy of it, less that site's energy. A structure counts as rearranged, and not as a site, if an atom of the slab has left its place, or if the adatom lies over 2 Å below where it would touch the slab from above (by covalent radii).", "energies_eV": {"barrier for hopping, in the easiest direction": {"r²SCAN+rVV10": 0.22, "rev-vdW-DF2": 0.19, "PBEsol": 0.213, "HSE06": 0.212}, "adsorption energy": {"r²SCAN+rVV10": -1.037, "rev-vdW-DF2": -0.759, "PBEsol": -0.82, "HSE06+D3(BJ)": -0.801}}, "not_found": ["r²SCAN+rVV10 has no barrier for hopping in any other direction, as it didn't converge on a saddle at the top of the path."], "agreement_between_methods": ["The barrier for hopping spans 0.030 eV among these 4 methods, or 14% of their mean size.", "The adsorption energy spans 0.278 eV among these 4 methods, or 33% of their mean size.", "They agree on the sign of each energy that more than one of them gives."], "rates_per_second": {"about": "At 25, 100, 250 and 400 °C, for crossing one copy of that saddle from the site that its barrier counts from, by transition-state theory with no tunnelling or recrossing. Every method takes r²SCAN+rVV10's prefactors, which treat the adatom alone, on a held slab, as a quantum harmonic oscillator. The prefactors haven't been checked against measurements, and an error of 0.1 eV in a barrier changes a rate 49-fold at 25 °C and 5.6-fold at 400 °C.", "hopping, in the easiest direction": {"prefactor": "2.0e12, 2.0e12, 2.0e12, 2.0e12 (from vibrations of 1.1, 1.8 and 2.6 THz at the site, and 1.2 and 2.3 THz across the saddle)", "r²SCAN+rVV10": "3.7e8, 2.1e9, 1.5e10, 4.4e10", "rev-vdW-DF2": "1.2e9, 5.3e9, 2.9e10, 7.4e10", "PBEsol": "4.9e8, 2.6e9, 1.7e10, 5.0e10", "HSE06": "5.1e8, 2.7e9, 1.8e10, 5.1e10", "fastest_over_slowest": "3.2, 2.5, 1.9, 1.7"}}, "routes_in_r²SCAN+rVV10": {"barrier for hopping, in the easiest direction": "The route runs along the [001] rows. On the corrected potential the route has 1 move, of 2.9 Å, and advances by (2.4, 1.7) Å."}, "sites_and_saddles_in_r²SCAN+rVV10": {"lowest site": {"nearest_neighbours_A": "1 O at 2.25, 1 Ti at 2.72", "height_over_the_clean_slab's_outermost_atom_A": 1.15, "most_displaced_atom_of_the_slab": "O, by 0.19 Å", "adatom's_Bader_charge_e": 0.04, "adatom's_Hirshfeld_moment_muB": 0.68, "cell's_moment_muB": 1.0, "highest_filled_and_lowest_empty_level_at_the_sampled_k_points_from_the_vacuum_eV": {"r²SCAN+rVV10": [-6.19, -5.13], "HSE06+D3(BJ)": [-6.23, -4.65]}, "atoms_around_the_adatom_A": "Au 0.00 0.00 0.00; O 1.14 -1.56 -1.16; Ti -0.66 0.91 -2.48; O -1.18 -0.99 -2.45; O 1.30 0.82 -2.45; Ti 0.03 -2.60 -2.27; Ti 2.47 -0.81 -2.27; O -2.58 1.02 -2.24; O -0.19 2.77 -2.24; O -1.15 -3.41 -1.17; O 3.60 0.07 -1.17; Ti -3.06 -0.82 -2.61; Ti 1.70 2.67 -2.61"}, "saddle of the hop in the easiest direction": {"energy_over_the_lowest_site_eV": 0.22, "nearest_neighbours_A": "1 O at 2.32, 2 Ti at 2.94, 1 O at 2.94, 1 O at 3.15, 1 O at 3.16, 1 Ti at 3.39", "height_over_the_clean_slab's_outermost_atom_A": 1.03, "most_displaced_atom_of_the_slab": "O, by 0.12 Å", "adatom's_Bader_charge_e": -0.01, "adatom's_Hirshfeld_moment_muB": 0.71, "cell's_moment_muB": 1.0, "highest_filled_and_lowest_empty_level_at_the_sampled_k_points_from_the_vacuum_eV": {"r²SCAN+rVV10": [-6.28, -5.26], "HSE06+D3(BJ)": [-6.3, -4.8]}, "adatom's_rough_share_of_the_motion_along_the_path": 0.93, "atoms_around_the_adatom_A": "Au 0.00 0.00 0.00; O 0.36 -0.50 -2.24; Ti 0.80 1.43 -2.44; Ti -1.61 -0.34 -2.44; O -1.12 1.52 -2.26; O 2.71 -1.23 -1.04; O 0.34 -2.96 -1.04; Ti 1.56 -2.14 -2.12; O 2.72 1.28 -2.16; O -2.05 -2.22 -2.16; O 1.29 3.25 -2.15; O -3.50 -0.25 -2.15"}}, "clean_surface": {"band_edges_on_a_Γ_centred_2x2_mesh_from_the_vacuum_eV": {"r²SCAN+rVV10": [-7.53, -5.3], "HSE06+D3(BJ)": [-8.27, -4.88]}, "the_same_at_the_k_points_of_the_adatom's_runs,_which_can_miss_the_edges": {"r²SCAN+rVV10": [-7.53, -5.3], "HSE06+D3(BJ)": [-8.27, -4.88]}}, "free_atom": {"moment_muB": {"r²SCAN+rVV10": 1.0, "rev-vdW-DF2": 1.0, "PBEsol": 1.0, "HSE06+D3(BJ)": 1.0}}, "run_times": ["r²SCAN+rVV10 relaxation of a clean slab (126 atoms): 224 s on 16 vCPUs (AMD EPYC).", "search for sites and paths on the learned potential PET-MAD-S v1.6.0 (127 atoms): 1,034 s on 16 vCPUs (AMD EPYC).", "r²SCAN+rVV10 single points that steer the search in the DFT code, 19 runs (127 atoms): 151 to 1,115 s each on 16 vCPUs (AMD EPYC, AMD EPYC 9755, Intel Xeon, Intel Xeon 6975P-C, Intel Xeon Platinum 8488C).", "search for sites and paths on the learned potential PET-OMat-S v1.0.0, corrected to the DFT points so far, 15 runs (127 atoms): 654 to 2,225 s each on 16 vCPUs (AMD EPYC, Intel Xeon).", "r²SCAN+rVV10 points that settle a minimum, and its search for lower states, in the DFT code, 2 runs (127 atoms): 560 to 1,066 s each on 16 vCPUs (AMD EPYC, Intel Xeon).", "r²SCAN+rVV10 points that settle a saddle, and its search for lower states, in the DFT code, 8 runs (127 atoms): 389 to 2,858 s each on 16 vCPUs (AMD EPYC, Intel Xeon).", "r²SCAN+rVV10 points that settle a saddle, and its search for lower states, in the DFT code, 6 runs (127 atoms): 50 to 115 s each on one H100.", "r²SCAN+rVV10 single point of a clean slab, with the search for lower states, in the DFT code (126 atoms): 165 s on 16 vCPUs (AMD EPYC).", "r²SCAN+rVV10 states of a free atom in the DFT code (1 atoms): 41 s on 8 vCPUs (AMD EPYC).", "r²SCAN+rVV10 single point of a clean slab, for its band edges, in the DFT code (126 atoms): 7 s on one H200.", "r²SCAN+rVV10 single points for the adatom's vibrations in the DFT code, 2 runs (127 atoms): 34 s each on one H100.", "rev-vdW-DF2 relaxation of a clean slab, 2 runs (126 atoms): 96 to 122 s each on 16 vCPUs (AMD EPYC).", "rev-vdW-DF2 single point of a clean slab, with the search for lower states, in the DFT code (126 atoms): 96 s on 16 vCPUs (AMD EPYC).", "rev-vdW-DF2 states of a free atom in the DFT code (1 atoms): 26 s on 8 vCPUs (AMD EPYC).", "rev-vdW-DF2 points that settle a minimum, and its search for lower states, in the DFT code, 2 runs (127 atoms): 63 to 86 s each on one H100.", "rev-vdW-DF2 points that settle a saddle, and its search for lower states, in the DFT code (127 atoms): 169 s on one H100.", "PBEsol relaxation of a clean slab, 2 runs (126 atoms): 41 to 105 s each on 16 vCPUs (AMD EPYC).", "PBEsol single point of a clean slab, with the search for lower states, in the DFT code (126 atoms): 71 s on 16 vCPUs (AMD EPYC).", "PBEsol states of a free atom in the DFT code (1 atoms): 11 s on 8 vCPUs (AMD EPYC).", "PBEsol points that settle a minimum, and its search for lower states, in the DFT code, 2 runs (127 atoms): 46 to 76 s each on one H100.", "PBEsol points that settle a saddle, and its search for lower states, in the DFT code (127 atoms): 124 s on one H100.", "HSE06+D3(BJ) single point of a clean slab, with the search for lower states, in the DFT code (126 atoms): 57 s on one H200.", "HSE06+D3(BJ) states of a free atom in the DFT code (1 atoms): 36 s on 8 vCPUs (AMD EPYC).", "HSE06+D3(BJ) single point of a clean slab, for its band edges, in the DFT code (126 atoms): 9 s on one H200.", "HSE06+D3(BJ) single points, with the search for lower states, in the DFT code (127 atoms): 110 s on one H100."]}